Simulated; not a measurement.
{"fragment": "Cu(vtms)", "formula": "CuSiC5H12", "abbreviations": {"vtms": "vinyltrimethylsilane, SiC5H12"}, "face": "η₂-CuAl(001)", "about": "Part of a network of reactions for the thermal atomic layer deposition of CuAl on itself. The slab was cut from the crystal at rev-vdW-DF2's lattice (a = 12.064, b = 4.085, c = 6.914 Å), and is 11.3 Å thick, with its lowest 70% of atoms held and Al and Cu outermost. That cell is monoclinic, with β = 124.9°. In rev-vdW-DF2 it had the lowest surface energy of 43 endings of 6 low-index faces that aren't polar, each in its smallest cell, at chemical potentials midway between those of the film's equilibria with its two neighbouring solids. In rev-vdW-DF2's tests of this slab with Cl, CO and an adatom, a finer k-mesh than the energies' moved an energy of adsorption by up to 0.02 eV (1.6%), a wider cell (where the site was the same) by 0.01 eV (1.1%), and more held layers by 0.05 eV (3.6%), where the percentages are of those energies' mean size. The film is taken to be this form of the crystal, though it may grow in another, or be amorphous.", "method": "Plane-wave PAW DFT. rev-vdW-DF2 made the structures and vibrations, from starts that learned potentials proposed, and r²SCAN+rVV10, optB88-vdW and RPBE are single points on those structures. optB88-vdW is close kin to rev-vdW-DF2, so their agreement shows little, and RPBE has no dispersion, so it binds large fragments too weakly. A star marks what is adsorbed. Each fragment is alone in its cell on a clean face, where a film that grows is crowded and rough. Energies are electronic, with no zero-point energy unless they say so. The slab is Al60Cu55, with its lowest 80 atoms held, in a cell of 1.23 nm² by 30 Å, with a dipole correction. Its k-mesh is 2×2 shifted for structures and 3×3 shifted for energies, which are extrapolated from a Gaussian smearing of 0.2 eV. Each energy had a search for lower electronic states. rev-vdW-DF2's also tested for a magnet, and the other methods have spin only where it found one. Free molecules and solids were relaxed in rev-vdW-DF2 too, in cells and meshes of their own, and each method has one cutoff for them and the slab. Atoms count as bonded within 1.22 times the sum of their covalent radii plus 0.1 Å, and hollows of different stacking aren't told apart. Wavenumbers are with the slab held still, so by the reduced mass the stretch of a bond to one of its atoms is too low, by up to about half where that atom is much the lighter.", "search": "The learned potential PET-MAD relaxed 112 starts, which were made by docking it at random sites. It then tried 96 changes to the lowest. Another learned potential relaxed 144 more starts. DFT relaxed 5 of the proposed structures.", "known_errors": ["Against 9 binding energies of H, O and small molecules on Ru, Rh and Ir, derived from measurements, the mean absolute error was 0.33 eV (29% of the mean size) in rev-vdW-DF2, 0.49 (43%) in r²SCAN+rVV10, 0.33 (29%) in optB88-vdW and 0.29 (25%) in RPBE. In rev-vdW-DF2, all of them were too strong. RPBE's error is mostly that of NH₃ and two alkanes, which it binds too weakly or not at all. In rev-vdW-DF2, 7 differences between them of over 0.2 eV (0.61 on average) were 25% off, and 100% had the right sign. So rev-vdW-DF2 missed our pass mark (0.2 eV and 25%, with differences under 50% off and 85% right in sign). Trends between faces are barely tested. No measured case had a halogen, a precursor or a large ligand, or was on Mo or a compound.", "In all 26 whole reactions that were checked against tabulated enthalpies (of metal halides, carbonyls and RuO₄), all four methods put the way from the gaseous precursor to the film too far uphill, by a mean 1.6 to 1.9 eV a molecule (47% to 57% of the mean size). Their spread doesn't show this error, and how it's shared among the steps is unknown.", "A random 75 early fragments were searched again, about three times as hard and from another seed. In rev-vdW-DF2 that found a state over 0.1 eV lower (3% of a mean formation energy) in 6 of them, by at most 0.8 eV. The larger ones among them had had about 50 to 65 starts on PET-MAD, where later ones have 112."], "formation_energy_eV": {"reaction": "Cu(solid) + 5 CH4(g) + SiH4(g) → Cu(vtms)* + 6 H2(g)", "rev-vdW-DF2": 2.15, "r²SCAN+rVV10": 2.39, "optB88-vdW": 2.02, "RPBE": 3.59, "range": "1.57 eV, 62% of their mean size (0.37 eV without RPBE)", "signs": "agree"}, "in_rev-vdW-DF2": {"bonded": "Cu to 3 Al and 2 Cu; C to 1 Al (×2)", "bonds_to_the_slab_Å": {"Cu1–Al(s)": [2.4, 2.47, 2.47], "Cu1–Cu(s)": [2.49, 2.49], "C2–Al(s)": [2.19], "C5–Al(s)": [2.45]}, "own_bonds_Å": {"Cu1–C2": 2.21, "Cu1–C5": 1.99, "C2–C5": 1.53, "C5–Si7": 1.89, "Si7–C8": 1.88, "Si7–C12": 1.88, "Si7–C16": 1.89}, "bader_charge_e": -1.39, "bader_charges_e": {"Cu1": -0.44, "C2": -0.56, "C5": -1.08, "Si7": 2.79, "C8": -0.71, "C12": -0.71, "C16": -0.69}, "work_function_eV": {"clean": 4.09, "with_it": 3.94}, "d_band_centre_of_the_bonded_atoms_when_clean_eV": -3.59, "largest_move_of_a_slab_atom_Å": 0.43, "wavenumbers_cm-1": "26 40 48 89 102 124 137 142 144 155 168 176 189 205 222 244 330 384 490 553 603 659 662 672 680 725 742 815 829 836 841 943 986 1025 1167 1232 1235 1244 1364 1395 1399 1402 1410 1413 1418 2863 2899 2929 2929 2934 2989 2995 2998 3003 3004 3008 3010", "poses_and_their_eV_above_it_on_the_structures_mesh": [["Cu to 3 Al and 2 Cu; C to 1 Al (×2)", 0.0], ["Cu to 3 Al and 2 Cu; C to 1 Al (×2)", 0.08]], "structure_Å": "Cu1 0.00 0.00 1.15; C2 -1.47 1.29 2.17; H3 -1.93 0.71 2.98; H4 -2.06 2.22 2.02; C5 0.01 1.59 2.35; H6 0.23 2.67 2.22; Si7 0.90 1.02 3.92; C8 2.76 1.14 3.65; H9 3.05 2.15 3.32; H10 3.31 0.92 4.58; H11 3.09 0.43 2.89; C12 0.43 -0.75 4.35; H13 -0.66 -0.87 4.46; H14 0.89 -1.04 5.31; H15 0.77 -1.47 3.59; C16 0.39 2.15 5.33; H17 0.67 3.20 5.12; H18 -0.70 2.13 5.49; H19 0.87 1.86 6.28; Cu(s) -0.11 0.01 -1.34; Al(s) 1.09 1.99 0.19; Cu(s) -1.19 -1.84 -0.04; Al(s) -2.26 0.50 0.29; Al(s) 1.32 -1.69 0.07"}, "run_times": ["a search for a fragment's poses with the learned potential PET-MAD (134 atoms): 1,182 s on 16 vCPUs (Intel Xeon).", "relaxations with a learned potential, and not DFT (134 atoms): 39 s on one shared H100.", "rev-vdW-DF2 relaxation of a slab, 6 runs (115 to 134 atoms): 109 to 996 s each on 16 vCPUs (AMD EPYC, Intel Xeon).", "rev-vdW-DF2 single point on a slab, with a search for lower electronic states, 3 runs (115 to 134 atoms): 36 to 521 s each on 16 vCPUs (AMD EPYC).", "r²SCAN+rVV10 single point on a slab, with a search for lower electronic states, 2 runs (115 to 134 atoms): 228 to 257 s each on 16 vCPUs (AMD EPYC).", "optB88-vdW single point on a slab, with a search for lower electronic states, 2 runs (115 to 134 atoms): 105 to 135 s each on 16 vCPUs (Intel Xeon).", "RPBE single point on a slab, with a search for lower electronic states, 2 runs (115 to 134 atoms): 85 to 117 s each on 16 vCPUs (AMD EPYC, Intel Xeon).", "rev-vdW-DF2 force constants of an adsorbate by finite differences in the DFT code, 4 runs (134 atoms): 727 to 2,450 s each on 16 vCPUs (Intel Xeon)."]}